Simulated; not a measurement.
{"formula": "LiPbRu2O8", "space_group": "C2/m", "property": "band gap", "method": {"name": "HSE06, without phonons or spin–orbit coupling", "program": "dft", "known_error": "In our tests HSE06 and r²SCAN disagreed on which magnets are half-metals, as on Co₂MnSi and Co₂FeSi, and we have no test of one spin's gap against measurement."}, "notes": ["HSE06 exaggerates a metal's splitting of the spins, and can make a half-metal of one that really has no such gap, or no moments.", "The calculation keeps the crystal's symmetry, so it could miss a gap that needs orbitals or charges to order, or atoms to pair.", "Spin–orbit coupling, which is left out, can open a gap in a partly filled 4d or 5d shell.", "An atomic sphere holds only a third to three quarters of a 4d or 5d ion's spin.", "The remaining notes are on the crystal's structure and ground state.", "Without a U, r²SCAN can turn an insulating oxide or halide with moments into a metal.", "The magnetic orders were compared without spin–orbit coupling, which is strong on Ru, and can change which is lowest.", "r²SCAN can give a metal moments that are too large, or that the real one lacks, and can choose the wrong order."], "structure": {"cell": {"a": 8.59, "b": 5.871, "c": 7.191, "beta": 91.94}, "sites": [["Li", "2a", 0, 0, 0], ["Pb", "2c", 0, 0, 0.5], ["Ru", "4i", 0.3702, 0, 0.22], ["O", "4i", 0.2339, 0, 0.0408], ["O", "4i", 0.2855, 0, 0.4396], ["O", "8j", 0.0171, 0.2491, 0.7805]], "relaxed_in": "r²SCAN", "starting_structure": "a calculated one from the Alexandria database"}, "values": {"band_gap_eV": 0.0, "gap_of_one_spin_eV": 2.33, "sizes_of_the_largest_moments_within_atomic_spheres_μB": {"Ru": 0.62, "O": 0.17}}, "ground_state": {"method": "r²SCAN", "program": "dft", "energy_above_hull_meV_per_atom": 99, "band_gap_eV": 0.0, "band_gap_with_spin_orbit_eV": 0.0, "magnetic_order": "ferromagnetic"}, "notes_on_the_results": {"notes": ["The valence and conduction bands overlap, by at least 0.31 eV.", "It is a half-metal in HSE06: the minority spin has a gap of 2.33 eV, with the Fermi level about 1.4 eV above the gap's lower edge.", "In r²SCAN it is a half-metal too."]}, "run_times": {"this_property": ["HSE06 single point with band energies, 2 runs (12 atoms, 75 k-points, bands at 14 k-points, spin-polarised): 32 to 91 s each on 16 vCPUs.", "PBEsol+U single point, 4 runs (12 atoms, 18 k-points, spin-polarised): 7 to 35 s each on 4 vCPUs (Intel Xeon), summing to 84 s.", "PBEsol+U search for the lowest filling of the orbitals (12 atoms, 18 k-points, spin-polarised, light settings): 3.0 min on 4 vCPUs (Intel Xeon).", "Together these used 50 vCPU-minutes."]}}